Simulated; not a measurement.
{"formula": "KAgAl2Br8", "space_group": "P-3", "property": "spin–orbit splittings at the band edges", "method": {"name": "r²SCAN with spin–orbit coupling", "program": "dft", "known_error": "In our tests on 11 semiconductors with no atom heavier than tellurium, r²SCAN's split-off energies were typically 5% under the measured ones (in Carrier and Wei, arXiv:cond-mat/0403409), while its gaps are usually too narrow, and its spin splittings have had only one test against measurement (Sakano et al., arXiv:1205.3005)."}, "notes": ["The bands, and so the gap, were made self-consistent with spin–orbit coupling, with no atom moved.", "The crystal has an inversion, which with time reversal keeps every level twofold, so no band's spins are split.", "The remaining notes are on the crystal's structure and ground state.", "r²SCAN+rVV10 puts Cu's and Ag's filled d levels too high, so such a compound's gap is typically 1 to 2 eV too narrow, and can close."], "values": {"r²SCAN_gap_without_the_coupling_eV": 3.7, "r²SCAN_gap_with_the_coupling_eV": 3.68, "valence_top_at": "M", "conduction_bottom_at": "Γ", "valence_spin_splitting_meV": 0, "valence_spin_splitting_coefficient_α_eV_Å": 0, "conduction_spin_splitting_meV": 0, "conduction_spin_splitting_coefficient_α_eV_Å": 0}, "structure": {"cell": {"a": 6.654, "c": 9.606}, "sites": [["K", "1a", 0, 0, 0], ["Ag", "1b", 0, 0, 0.5], ["Al", "2d", "1/3", "2/3", 0.2464], ["Br", "2d", "1/3", "2/3", 0.0067], ["Br", "6g", -0.0006, 0.3381, 0.3195]], "relaxed_in": "r²SCAN+rVV10", "starting_structure": "a calculated one from the Alexandria database"}, "ground_state": {"method": "r²SCAN+rVV10", "program": "dft", "energy_above_hull_meV_per_atom": 6, "magnetic_order": "none"}, "notes_on_the_results": {"notes": ["Without the coupling, neither edge is a threefold level that lies clear of the other bands, so no split-off energy is given."]}, "run_times": {"this_property": ["r²SCAN single point, 2 runs (12 atoms): 7 s (24 k-points) and 25 s (150 k-points) on 4 vCPUs (Intel Xeon).", "r²SCAN single point with band energies, 2 runs (12 atoms, 24 k-points): 12 s (bands at 25 k-points) and 29 s (bands at 39 k-points) on 4 vCPUs (Intel Xeon).", "r²SCAN+SOC single point with band energies (12 atoms, 24 k-points, with a search for the band edges over many further k-points): 16 s on 16 vCPUs (Intel Xeon).", "Together these used 9.1 vCPU-minutes."]}}